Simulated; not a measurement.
{"formula": "Sr3Au5", "space_group": "Cmcm", "property": "Mössbauer parameters", "of": {"nucleus": "197Au"}, "method": {"name": "r²SCAN", "program": "dft", "known_error": "Those of linear gold(I) were 11 to 38% too small, and those of square-planar gold(III) up to 1.9 mm/s off, most of all where the measured one is near zero."}, "notes": ["Spin–orbit coupling is left out, which can move the gradients at and beside Au. In our tests it moved some heavy elements' by next to nothing, and Bi's in Bi₂Se₃ by over half.", "Where the asymmetry is near 1, the signs and Vzz's axis say little.", "The line was fitted to shifts from −1.47 to +2.45 mm/s, so one outside that range may be further off."], "structure": {"cell": {"a": 4.613, "b": 11.314, "c": 16.134}, "sites": [["Sr", "4c", 0, 0.1297, 0.25], ["Sr", "8f", 0, 0.4011, 0.0974], ["Au", "4c", 0, 0.8485, 0.25], ["Au", "8f", 0, 0.1057, 0.0433], ["Au", "8f", 0, 0.301, 0.6118]], "relaxed_in": "r²SCAN", "starting_structure": "a guess, made by putting other elements into another crystal's structure, and relaxing or resizing it with learned potentials"}, "values": {"sites": {"Au1": {"isomer_shift_mm_per_s": null, "quadrupole_splitting_mm_per_s": -1.82, "Vzz_1e21_V_per_m2": -15.0, "asymmetry": 0.95, "Vzz_axis": "along c"}, "Au2": {"isomer_shift_mm_per_s": null, "quadrupole_splitting_mm_per_s": 2.5, "Vzz_1e21_V_per_m2": 22.9, "asymmetry": 0.43, "Vzz_axis": "at 83° to its shortest bond (to Au)"}, "Au3": {"isomer_shift_mm_per_s": null, "quadrupole_splitting_mm_per_s": 2.24, "Vzz_1e21_V_per_m2": 21.1, "asymmetry": 0.06, "Vzz_axis": "at 86° to its shortest bond (to Au)"}}}, "ground_state": {"method": "r²SCAN", "program": "dft", "energy_above_hull_meV_per_atom": 3, "magnetic_order": "none"}, "notes_on_the_results": {"notes": ["The parameters are for atoms at rest. Velocities are for the γ ray of 77.3 keV. The splitting has the sign of eQVzz, for the ground level's tabulated quadrupole moment Q of +547 mb (Stone, IAEA, INDC(NDS)-0833, 2021). A site's number counts its element's sites in the structure's order.", "At Au1 the isomer shift comes out as +5.70 mm/s.", "At Au2 the isomer shift comes out as +5.03 mm/s.", "At Au3 the isomer shift comes out as +5.23 mm/s.", "By Löwdin's projections in the DFT code, Au1's d orbitals hold 9.73 electrons, and dxy + dx²−y² − (dxz + dyz)/2 − dz² is 0.00, with z along the axis of Vzz; Au2's d orbitals hold 9.74 electrons, and dxy + dx²−y² − (dxz + dyz)/2 − dz² is −0.01, with z along the axis of Vzz; Au3's d orbitals hold 9.73 electrons, and dxy + dx²−y² − (dxz + dyz)/2 − dz² is −0.01, with z along the axis of Vzz. These counts move charge from anions to cations, so they compare only between sites with like neighbours, and to about 0.03 electron. A positive imbalance makes Vzz more positive, but uneven p orbitals, which aren't counted, often outweigh it.", "The isomer shift is against a source in Pt, from the density at the nucleus by a straight line that is fitted to the measured shifts of 12 sites. It misses those by nearly a fifth of their range, so the shift isn't given as a value."]}, "run_times": {"this_property": ["r²SCAN single point with electric field gradients (16 atoms, 480 k-points): 4.4 min on 4 vCPUs (Intel Xeon).", "r²SCAN single point with electric field gradients on a coarser k-mesh as a check (16 atoms, 288 k-points): 3.1 min on 4 vCPUs (Intel Xeon).", "r²SCAN single point (16 atoms, 288 k-points): 16 s on 16 vCPUs (AMD EPYC).", "Together these used 34 vCPU-minutes."]}}